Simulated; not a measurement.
{"formula": "Pb5S2Br6", "space_group": "C2/m", "property": "effective masses", "method": {"name": "r²SCAN+rVV10 without spin–orbit coupling or phonons, as the bare bands' conductivity masses, averaged over each edge's carriers at 300 K", "program": "The DFT code and BoltzTraP2 26.3.1", "known_error": "Without spin–orbit coupling, masses in compounds of Tl, Pb, Bi, Po or At can be far off, and in our tests on two lead chalcogenides were about four times the measured ones or more."}, "notes": ["A carrier's mass is the harmonic mean over directions.", "The distance to the next band is the least at one k-point, among the states within 0.1 eV of the edge.", "Spin–orbit coupling on its heavy atoms can change the masses markedly.", "Coordinates of k are in the reciprocal axes of the conventional cell.", "The remaining notes are on the crystal's structure and ground state.", "Without spin–orbit coupling, the gap in r²SCAN+rVV10 of a halide of Tl or Pb is typically about 10% too narrow.", "With spin–orbit coupling a gap in r²SCAN+rVV10 is usually too narrow, so it needn't be nearer the real one than the gap without."], "caution": "The crystal's structure or ground state is in some doubt; see the notes after the results.", "values": {"electron_mass_mₑ": 0.51, "electron_masses_by_direction_mₑ": {"along b": 0.24, "along a": 0.59, "normal to the ab plane": 13}, "electron_density_of_states_mass_mₑ": 0.81, "effective_density_of_conduction_states_at_300_K_per_cm3": 1.8e+19, "conduction_bottom_at": "zone-boundary point k = (1, 0, 0)", "distance_to_the_next_conduction_band_eV": 0.56, "hole_mass_mₑ": 1.8, "hole_masses_by_direction_mₑ": {"along a": 0.88, "along b": 1.9, "normal to the ab plane": 36}, "hole_density_of_states_mass_mₑ": 3.4, "effective_density_of_valence_states_at_300_K_per_cm3": 1.6e+20, "valence_top_at": "near k = (0.03, 0.14, −0.5)", "distance_to_the_next_valence_band_eV": 0.29}, "structure": {"cell": {"a": 13.662, "b": 4.271, "c": 14.028, "beta": 99.52}, "sites": [["Pb", "2a", 0, 0, 0], ["Pb", "4i", 0.1193, 0, 0.4555], ["Pb", "4i", 0.2099, 0, 0.7722], ["S", "4i", 0.2792, 0, 0.6017], ["Br", "4i", 0.1268, 0, 0.1966], ["Br", "4i", 0.3659, 0, 0.06], ["Br", "4i", 0.4242, 0, 0.3467]], "relaxed_in": "r²SCAN+rVV10", "starting_structure": "a calculated one, made by putting other elements into a structure from the Materials Project or the Crystallography Open Database and relaxing it with the learned potential PET-OMat"}, "ground_state": {"method": "r²SCAN+rVV10", "program": "dft", "energy_above_hull_meV_per_atom": 14, "magnetic_order": "none"}, "notes_on_the_results": {"notes": ["The remaining notes are on the crystal's structure and ground state.", "The crystal's relaxation moved far from the starting structure."]}, "run_times": {"this_property": ["r²SCAN+rVV10 single point with band energies, 6 runs (13 atoms, 24 k-points): from 9 s (bands at 43 k-points) to 42 s (bands at 239 k-points) on 16 vCPUs (Intel Xeon), summing to 2.9 min.", "r²SCAN+rVV10 single point with band energies (13 atoms, 24 k-points, bands at 1 k-point): 15 s on 4 vCPUs (Intel Xeon).", "BoltzTraP2, band interpolation and Boltzmann transport (13 atoms, 3 bands, 703 irreducible k-points): 19 s on 4 vCPUs (Intel Xeon).", "Together these used 48 vCPU-minutes."]}}